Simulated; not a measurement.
{"formula": "Ag2GeTeS2", "space_group": "Imm2", "property": "point defect", "of": {"defect": "S on Te's site"}, "method": {"name": "r²SCAN+rVV10 supercell at one k-point, searched from several starting structures in PBEsol, corrected for its size, and set against HSE06's band edges", "program": "VASP 6.6.1, with our DFT code for the band edges and the permittivity, and pydefect 0.10.1 for the correction"}, "notes": ["An electron that might trap itself beside it wasn't sought. Only the nearest neighbours are listed, so longer bonds may be left out.", "The remaining notes are on the crystal's structure and ground state.", "r²SCAN+rVV10 puts Cu's and Ag's filled d levels too high, so such a compound's gap is typically 0.6 to 1.1 eV too narrow, and can close."], "caution": "Some of these results are doubtful; see the notes after them.", "structure": {"cell": {"a": 4.113, "b": 11.938, "c": 6.065}, "sites": [["Ag", "4d", 0, 0.3204, 0], ["Ge", "2a", 0, 0, 0.0779], ["Te", "2b", 0, 0.5, 0.3006], ["S", "4d", 0, 0.1577, 0.2643]], "relaxed_in": "r²SCAN+rVV10", "starting_structure": "a calculated one, made by putting other elements into a structure from the Materials Project or the Crystallography Open Database and relaxing it with the learned potential PET-OMat"}, "values": {"host_band_gap_eV": 0.98, "stable_charges": [0], "transition_levels": [], "formation_energy_with_fermi_level_at_valence_band_top_eV": {"0": 0.2, "-1": 1.62}, "formation_energy_with_fermi_level_in_mid_gap_eV": 0.2, "growth_for_these_energies": {"favours_the_defect": "most", "chemical_potentials_from_elements_at_0_K_eV": {"S": -0.32, "Te": 0.0}, "in_equilibrium_with": ["the phases into which the crystal would decompose, in its place", "solid Ag₂Te from the Materials Project", "solid GeS₂ from the Materials Project", "solid Ag₂GeS₃ from our own calculations"]}, "opposite_growth": {"chemical_potentials_from_elements_at_0_K_eV": {"S": -0.52, "Te": 0.0}, "in_equilibrium_with": ["the phases into which the crystal would decompose, in its place", "solid Ag₂Te from the Materials Project", "solid GeS₂ from the Materials Project", "solid Ag₈GeTe₆ (structure by analogy)"], "adds_to_formation_energy_eV": 0.2}}, "ground_state": {"method": "r²SCAN+rVV10", "program": "our DFT code", "energy_above_hull_meV_per_atom": 37, "magnetic_order": "none"}, "notes_on_the_results": {"notes": ["Charges from +2 to −2 were calculated, in a supercell of 48 atoms whose images lie 10.2 Å apart. There, at one mean-value k-point, away from Γ, VASP relaxed 18 defect structures with PBEsol, and then, with r²SCAN+rVV10, the best at each charge that the defect held. A relaxation stops, often at its first step in the second functional, once it is predicted to gain under 4 meV more in the first or 8 meV in the second, and that gain is counted. One that runs out of steps may have up to 50 meV left. The size correction (after Kumagai and Oba) uses a static permittivity of 9.9 to 12.3 by axis, from our DFT code's perturbation theory with r²SCAN. That functional gives this crystal a direct gap of only 0.42 eV, so the permittivity is a rough one, from a coarse k-mesh that avoids the points of high symmetry.", "Aligned by the mean electrostatic potential, HSE06's valence-band top lies 0.39 eV below r²SCAN+rVV10's, and its conduction-band bottom 0.20 eV above r²SCAN+rVV10's, whose gap is 0.39 eV with the supercell's settings. These values leave out spin–orbit coupling, which hardly changes the ground state's gap. Unless it is said below, a deep level stays put while those edges move, so its depth changes by that edge's shift.", "The defect is neutral at every Fermi level, with no level in the gap. No negative state was found to be stable in the gap (though the crossing (0/−1) lies only 0.44 eV inside the conduction band).", "At a charge of 0, it has 2 Ge at 2.39 Å and 2 Ag at 2.65 Å, where Te had 2 Ge at 2.66 Å and 2 Ag at 2.81 Å.", "These energies put the crystal 37 meV per atom above its competing phases of other formulas, so it is taken as level with them, which narrows the chemical potentials' range or fixes them.", "With the Fermi level at the valence-band top, the formation energy is 2.51 eV at a charge of +2, 2.50 eV at +1 and 3.23 eV at −2. By these runs those charges are never stable, and in a larger cell the defect may not keep them."], "on_the_method": {"known_error": "This sort of defect wasn't checked systematically, but donors' levels deeper than 0.1 eV were 0.4 eV from measured ones on average, and anion vacancies' 0.6 eV; formation energies were 0.5 eV off for Schottky and Frenkel pairs, nearly all in halides, and a like calculation of neutral oxygen vacancies was 0.8 eV off."}}, "run_times": {"this_property": ["Our DFT code, r²SCAN single point, 2 runs (6 atoms): 9 s (64 k-points) and 15 s (240 k-points) on 4 vCPUs (AMD EPYC).", "Our DFT code, r²SCAN single point with band energies, 2 runs (6 atoms, 144 k-points): 9 s (bands at 4 k-points) and 29 s (bands at 162 k-points) on 4 vCPUs (AMD EPYC).", "Our DFT code, HSE06 single point with band energies (6 atoms, 135 k-points, bands at 1 k-point): 70 s on 16 vCPUs (AMD EPYC).", "Our DFT code, HSE06 single point (6 atoms, 135 k-points): 60 s on 16 vCPUs (AMD EPYC).", "Our DFT code, r²SCAN single point with band energies (6 atoms, 135 k-points, bands at 4 k-points): 11 s on 4 vCPUs (Intel Xeon 6975P-C).", "Our DFT code, r²SCAN DFPT permittivity and Born charges with their ground state (6 atoms, 48 k-points): 1.7 min on 4 vCPUs (AMD EPYC).", "Our DFT code, r²SCAN DFPT Γ-point phonons with their ground state (6 atoms, 48 k-points): 5.9 min on 4 vCPUs (AMD EPYC 9R45).", "pydefect, finite-size charge corrections, 18 runs: 2 to 3 s each on 4 vCPUs, summing to 42 s.", "Its runs, timed or not, include those on the perfect crystal, and any on an element, but not those behind its hull of competing phases."]}}